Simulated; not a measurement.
{"formula": "Y2ScPt2In3", "space_group": "Amm2", "property": "Bader charges", "method": {"name": "r²SCAN, with Bader's analysis of the density", "program": "our DFT code", "known_error": "In our tests on over 100 crystals, our DFT code's and VASP's mean charges of an element differed by 0.01 e in the median, and by about 0.3 e at most, in perchlorates, where our DFT code's match a calculation with all the electrons."}, "notes": ["A Bader charge is not an oxidation state: in a salt it's usually smaller, and in an alloy it also counts how the atoms share the space.", "Our own script averages the atoms' charges, and gives any maximum of the density on a bond between two like atoms of a non-metal or metalloid to those atoms.", "Electrons between the atoms, as in an electride, count as an atom's unless the density has a maximum there.", "The values leave out spin–orbit coupling."], "values": {"mean_charges_e": {"Y": 1.68, "Sc": 1.61, "Pt": -1.83, "In": -0.44}, "mean_basin_volumes_Å3": {"Y": 15.3, "Sc": 11.6, "Pt": 27.6, "In": 27.0}}, "structure": {"cell": {"a": 3.544, "b": 13.263, "c": 7.594}, "sites": [["Y", "4d", 0, 0.2106, 0], ["Sc", "2a", 0, 0, 0.3656], ["Pt", "4e", 0.5, 0.1588, 0.2936], ["In", "2b", 0.5, 0, 0.026], ["In", "4e", 0.5, 0.1131, 0.6705]], "relaxed_in": "r²SCAN", "starting_structure": "a calculated one from the Open Quantum Materials Database"}, "ground_state": {"method": "r²SCAN", "program": "our DFT code", "energy_above_hull_meV_per_atom": 34, "magnetic_order": "none"}, "run_times": {"this_property": ["Our DFT code, r²SCAN single point with Bader charges (8 atoms, 540 k-points): 39 s on 4 vCPUs (AMD EPYC)."]}}